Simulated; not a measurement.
{"formula": "MnP2S6", "space_group": "C2", "property": "magnetic ground state among collinear orders", "method": {"name": "r²SCAN+rVV10", "program": "our DFT code", "known_error": "On insulators without a U in our tests, it told rightly whether a magnet has a net moment or is an antiferromagnet in 124 of 135, missed measured ordered moments by 0.4 μB on average, and gave an order to 9 of 22 that really have none. Its competing phases and elements may have used one too. Put on one zero, their energies agreed within 0.13 meV per atom in nine of ten, but about one magnetic run in fifty ended in another state."}, "notes": ["The moments are spins alone, and a site's is that within a sphere whose radius is about 0.4 of its atom's shortest bond.", "A label such as S1 counts that element's sites, in the structure's order.", "Without a U, the gap in r²SCAN+rVV10 of a compound with moments on an open d shell can be several times too narrow."], "caution": "Some of these results are doubtful; see the notes after them.", "structure": {"cell": {"a": 5.838, "b": 10.119, "c": 6.648, "beta": 106.48}, "sites": [["Mn", "2a", 0, 0, 0], ["P", "4c", 0.0549, 0.6671, 0.1684], ["S", "4c", 0.2249, 0.8428, 0.247], ["S", "4c", 0.231, 0.0057, 0.7564], ["S", "4c", 0.2418, 0.1523, 0.2439]], "relaxed_in": "r²SCAN+rVV10", "starting_structure": "a calculated one from the Alexandria database"}, "values": {"magnetic_order": "antiferromagnetic", "kind_of_order_is_decided_in_this_method": false, "net_moment_μB_per_formula_unit": 0.0, "site_moments_μB": {"Mn": [3.09, -3.09], "S1": [0.03, -0.03], "S2": [0.04, -0.04], "S3": [0.03, -0.03]}, "list_of_orders": [{"order": "the ground state's order (spins opposed in none of the Mn–Mn pairs at 5.84 Å and all at 6.65 Å)", "energy_meV_per_magnetic_atom": -0.7}, {"order": "spins opposed in none of the Mn–Mn pairs at 5.84 Å and half at 6.65 Å", "energy_meV_per_magnetic_atom": -0.4}, {"order": "parallel spins", "energy_meV_per_magnetic_atom": 0}, {"order": "spins opposed in 1/3 of the Mn–Mn pairs at 5.84 Å and all at 6.65 Å", "energy_meV_per_magnetic_atom": 13.1}]}, "ground_state": {"method": "r²SCAN+rVV10", "program": "our DFT code", "energy_above_hull_meV_per_atom": 40}, "repeats": [{"of": "relaxation and ground state", "report": ["VASP relaxed MnP₂S₆ again in r²SCAN+rVV10, from our DFT code's structure but with its own starting spins, with VASP's own PAW files and energies of the elements. Our DFT code's values are in brackets.", "It has space group C2, with a = 5.837 Å (5.838 Å), b = 10.117 Å (10.119 Å), c = 6.643 Å (6.648 Å), β = 106.46° (106.48°), and no atom shifted by more than 0.004 Å within the cell.", "Formation energy: −0.417 eV per atom (−0.417).", "Volume: 20.90 Å³ per atom (20.92).", "Gap: 0.61 eV (0.80).", "Net moment: 3.00 μB per formula unit (0.00).", "Largest site moment: 3.11 μB (3.09).", "Magnetism: undecided, since the lowest states are too close to rank with confidence. One has opposed spins and no net moment, and the results here are for another, which is ferromagnetic, with a net moment of 3.00 μB per formula unit (μ₀M = 0.186 T). The moments within atomic spheres, whose radii are about 0.4 of each atom's shortest bond and so grow with it, are Mn 3.11, S1 −0.04, S2 −0.03, S3 −0.04 μB.", "No state is clearly lower than this one, of those found from eight collinear starts. On the structure relaxed from parallel spins, rougher runs with fewer k-points give the states these energies in meV per Mn, by the share of Mn–Mn pairs that are opposed: none at 5.84 Å and all at 6.64 Å, −1.3; none at 5.84 Å and half at 6.64 Å, −1.0; parallel, 0; 1/3 at 5.84 Å and all at 6.64 Å, +12.6. With each relaxed and with the full k-points, the best other state lies 0.7 meV per Mn lower. That is within these runs' error, and here parallel spins are shown. The gap depends on the order: in r²SCAN+rVV10 and on the same k-points, the other state, with opposed spins and no net moment, has a gap that is 0.16 eV wider. The list leaves out further states, from +27 up."], "run_times": {"this_calculation": ["VASP, r²SCAN+rVV10 single point, 5 runs (9 atoms, spin-polarised, light settings): from 3.1 min (30 k-points) to 8.1 min (96 k-points) on 4 vCPUs (AMD EPYC), summing to 34 min.", "VASP, r²SCAN+rVV10 single point, 8 runs (spin-polarised): from 4.8 min (18 atoms, 40 k-points, light settings) to 43 min (36 atoms, 24 k-points, light settings) on 16 vCPUs, summing to 1.8 h.", "The learned potential PET-OMat, finite-difference Hessian to precondition DFT's relaxation, 4 runs: from 8 s to 11 s (both of those: 9 atoms) on 4 vCPUs, summing to 37 s.", "VASP, r²SCAN+rVV10 relaxation, 3 runs (9 atoms, spin-polarised, 3 steps): from 7.0 min (60 k-points) to 13 min (5×5×5 k-mesh) on 16 vCPUs, summing to 32 min.", "VASP, r²SCAN+rVV10 relaxation (18 atoms, 54 k-points, spin-polarised, 3 steps): 9.9 min on 32 vCPUs (AMD EPYC).", "VASP, r²SCAN+rVV10 single point with band energies (9 atoms, 108 k-points, bands at 351 k-points, spin-polarised): 18 min on 16 vCPUs (Intel Xeon).", "Together these used 49 vCPU-hours."]}}], "notes_on_the_results": {"notes": ["By their coarse meshes of k-points, the list's energies can be several meV off.", "The magnetic order is undecided, since the lowest states are too close to rank with confidence. One of them has a net moment of 3.0 μB per formula unit, and the values are for another. Spins are parallel out to 5.84 Å, and opposed in all of the Mn–Mn pairs at 6.65 Å and in all at 7.50 Å. The spins form alternating (001) layers, 6.4 Å apart.", "This is the lowest state found from 12 collinear starts. The list's distances and energies, per Mn, are from rougher runs with fewer k-points, on the structure relaxed from parallel spins. With the two compared states relaxed and with the full k-points, this state lies 0.7 meV per Mn below parallel spins. The gap depends on the order: in r²SCAN+rVV10 and on the same k-points, another state, with a net moment of 3.0 μB per formula unit, has a gap that is 0.14 eV narrower. The list leaves out further states, from +28 up."]}}